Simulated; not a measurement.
{"formula": "Zr2TaFe5B2", "space_group": "P4/mbm", "property": "relaxed structure and formation energy", "method": {"name": "r²SCAN", "program": "dft", "known_error": "On alloys and other crystals with few anions or none in our tests, it missed measured formation enthalpies by 0.05 eV per atom and volumes by 1.5% on average. Its competing phases and elements may have used any of our builds. Put on one zero, their energies agreed within 0.13 meV per atom in nine of ten, but about one magnetic run in fifty ended in another state."}, "notes": ["A learned potential took the relaxation's first steps, and DFT finished it. No distortion of lower symmetry was looked for, except any that an order of spins or orbitals brings, so the crystal may be unstable against one.", "The values with spin–orbit coupling rest on a further run, with no atom moved. All the others leave it out.", "The hull is built from a list of measured and predicted phases of these elements, in the same method. Most of those were relaxed by a learned potential and then loosely by DFT, which in a few left the potential's cell as it was.", "In our tests the cohesive energies of 22 transition metals missed by 0.4 eV per atom on average, and a compound carries its elements' errors in proportion.", "The states at the Fermi level are averaged over about 0.1 eV.", "A label such as Fe1 counts that element's sites, in the structure's order.", "Our list of phases has no other structure of this formula, so none was compared.", "r²SCAN puts the magnetic metals Cr, Fe and Co too low in energy beside many of their compounds, so one that has been made can seem unstable, most of all where that element is among its competing phases. In our tests, the formation energies of CoSb, Co₂P, Zr₂Co, HfCo₂, FeGe, FeSi and Cr₃Si lay about 0.1 to 0.2 eV per atom above measured ones, but those of Pt's alloys with Cr or Fe (CrPt₃, FePt, FePt₃ and Fe₃Pt) lay about as far below."], "values": {"formation_energy_eV_per_atom": -0.242, "energy_above_hull_meV_per_atom": 191, "cohesive_energy_eV_per_atom": 5.75, "band_gap_eV": 0.0, "states_at_fermi_level_per_eV_per_atom": 0.37, "unenhanced_sommerfeld_coefficient_mJ_per_K2_per_mol_of_atoms": 0.88, "density_g_per_cm3": 9.32, "volume_Å3_per_atom": 11.84, "magnetic_order": "none", "formation_energy_with_spin_orbit_eV_per_atom": -0.246, "band_gap_with_spin_orbit_eV": 0.0, "states_at_fermi_level_with_spin_orbit_per_eV_per_atom": 0.38, "dimensions_of_bonding": 3, "is_polar": false, "nearest_neighbours_Å": {"Fe–B": 2.1, "Ta–Fe": 2.55, "Zr–B": 2.6}, "neighbours": {"Zr": "3 B (1 at 2.60 and 2 at 2.67 Å), 10 Fe (2 at 2.66, 4 at 2.76 and 4 at 2.79 Å), 2 Zr at 2.97 Å and 2 Ta at 3.29 Å", "Ta": "8 Fe at 2.55 Å, 2 Ta at 2.97 Å and 4 Zr at 3.29 Å", "Fe1": "4 B at 2.11 Å, 4 Fe at 2.55 Å and 4 Zr at 2.66 Å", "Fe2": "2 B at 2.10 Å (90° apart), 6 Fe at 2.55 to 2.97 Å, 2 Ta at 2.55 Å and 4 Zr (2 at 2.76 and 2 at 2.79 Å)", "B": "6 Fe (4 at 2.10 and 2 at 2.11 Å) and 3 Zr (1 at 2.60 and 2 at 2.67 Å)"}, "lowest_mixture_of_other_formulas": [{"formula": "ZrFe2", "space_group": "Fd-3m", "share_of_atoms": 0.3, "formation_energy_eV_per_atom": -0.199, "structure_is_from": "the Materials Project"}, {"formula": "ZrFe5", "space_group": "F-43m", "share_of_atoms": 0.3, "formation_energy_eV_per_atom": -0.113, "structure_is_by_analogy": true}, {"formula": "Ta2FeB2", "space_group": "P4/mbm", "share_of_atoms": 0.25, "formation_energy_eV_per_atom": -0.717}, {"formula": "ZrB2", "space_group": "P6/mmm", "share_of_atoms": 0.15, "formation_energy_eV_per_atom": -1.063, "structure_is_from": "the Materials Project"}], "energy_above_that_mixture_meV_per_atom": 191}, "structure": {"cell": {"a": 8.925, "c": 2.972}, "sites": [["Zr", "4g", 0.175, 0.675, 0], ["Ta", "2a", 0, 0, 0], ["Fe", "2c", 0, 0.5, 0.5], ["Fe", "8j", 0.0693, 0.2223, 0.5], ["B", "4g", 0.3808, 0.8808, 0]], "relaxed_in": "r²SCAN", "before_relaxation": {"source": "a guess, made by putting other elements into a known structure and scaling its cell", "space_group": "P4/mbm", "cell": {"a": 9.049, "c": 2.958}, "sites": [["Zr", "4g", 0.1758, 0.6758, 0], ["Ta", "2a", 0, 0, 0], ["Fe", "2c", 0, 0.5, 0.5], ["Fe", "8j", 0.0703, 0.2183, 0.5], ["B", "4g", 0.379, 0.879, 0]]}}, "notes_on_the_results": {"notes": ["The formation energy is relative to ω-Zr (lower in r²SCAN than its usual form), bcc Ta, ferromagnetic bcc Fe and α-rhombohedral B.", "This is the lowest state found from 15 collinear starts. With the two compared states relaxed and with the full k-points, this state lies 11.0 meV per magnetic atom below parallel spins. The atoms that count as magnetic here are 1/5 of the Fe."]}, "run_times": {"relaxation_and_ground_state": ["The learned potential PET-OMat, first guess at the structure, which DFT may not use (20 atoms): 8 s on 4 vCPUs (AMD EPYC).", "r²SCAN single point, 4 runs (20 atoms): from 26 s (224 k-points, light settings) to 45 s (352 k-points) on 4 vCPUs (Intel Xeon), summing to 2.3 min.", "r²SCAN single point, 21 runs (spin-polarised): from 8 s (20 atoms, 162 k-points, light settings) to 1.7 min (40 atoms, 128 k-points, light settings) on 16 vCPUs, summing to 16 min.", "r²SCAN relaxation, 7 runs: from 17 s (20 atoms, 162 k-points, 5 steps) to 3.0 min (40 atoms, 72 k-points, spin-polarised, 10 steps) on 16 vCPUs, summing to 8.9 min.", "r²SCAN single point, 2 runs (20 atoms, spin-polarised, light settings): 25 s (162 k-points) and 52 s (180 k-points) on 16 vCPUs.", "r²SCAN single point with band energies (20 atoms, 224 k-points, bands at 106 k-points): 17 s on 16 vCPUs (Intel Xeon).", "r²SCAN single point with density of states (20 atoms, 108 k-points, 864-point k-mesh for the density of states): 18 s on 16 vCPUs (Intel Xeon).", "r²SCAN+SOC single point with density of states (20 atoms, 108 k-points, 864-point k-mesh for the density of states): 56 s on 16 vCPUs (Intel Xeon).", "Together these used 7.5 vCPU-hours."]}}